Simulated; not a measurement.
{"material": "amorphous Hf₆₈Al₁₉Si₁₃ oxide", "family": "amorphous high-κ oxides", "design": {"base": "Hf", "second": "Al", "second_percent": 19, "third": "Si", "third_percent": 13, "fourth": null, "fourth_percent": 0, "nitrogen": 0}, "nominal_atomic_percent": {"Al": 6.54, "Hf": 23.41, "O": 65.58, "Si": 4.48}, "method": "The learned potential PET-MAD-S 1.6 cooled 6 melts of about 99 atoms (starting temperature 3900 to 4500 K) at 85 to 98 K/ps, with its pressure corrected to DFT's, to 45% of their starting temperature, and then to 300 K in a few ps. r²SCAN+rVV10 then relaxed each glass's atoms and volume at 0 K. Springs kept the hot anions from pairing. So fast a quench leaves more disorder than a real glass has, and the composition may really crystallise or unmix. VASP then calculated the cells in r²SCAN+rVV10 at one k-point, without spin. A cell counts as relaxed if no force is over 0.15 eV/Å. A learned potential proposes how the ions follow a strain or a field, and directions in which it slides are pinned. That can leave one cell's modulus a fifth too high. The moduli are Voigt's averages, an upper bound. Neighbours are counted within 1.32 times the cation's usual distance to its three nearest anions, and their means are over the cations. The mean bond length averages each kind of bond's median. The formation energy is from the elements' crystals and molecules, whose runs had their own cutoff and k-meshes, with no correction. The electrons' responses are plain r²SCAN's. The spectrum is of independent electrons on a finer mesh, with the empty bands raised by HSE06's shift. Tauc's line is fitted where α is 30,000 to 200,000 per cm, and no gap is given where it ends well below the cells' lowest transitions. The index is at 633 nm, from ε∞ in a finite field, with that spectrum's dispersion.", "check_against_measurements": {"summary": "Against measurements on dense films and bulk glasses of oxides and oxynitrides, this method's mean error, and its root-mean-square error in a change, were: density 1% low and 5% (45 cases); Young's modulus 18% low and 21% (29 cases); index 1% high and 3% (34 cases); dielectric constant κ 3% low and 37% (76 cases); Tauc gap 13% low and 23% (31 cases, and 1 with no value). Over amorphous materials of all sorts, they were 1% high and 2% for 50 bond lengths, and 1% high and 13% for 53 coordination numbers. No formation energy or thermal conductivity was compared.", "properties": {"density": {"bar": "met", "least_change_taken_as_resolved": "12%"}, "Young's modulus": {"bar": "missed, with an error in a change of 21% (23% among films), against a bar of 11% and 64% for predicting no change", "least_change_taken_as_resolved": "26%"}, "refractive index": {"bar": "missed, with an error in a change of 4.1% among films, against a bar of 3.5% and 19% for predicting no change", "least_change_taken_as_resolved": "7%"}, "dielectric constant κ": {"bar": "missed, with an error in a change of 37% (45% among films), against a bar of 15% and 90% for predicting no change", "least_change_taken_as_resolved": "57%"}, "Tauc gap": {"bar": "missed, with an error in a change of 23%, against a bar of 9% and 39% for predicting no change", "least_change_taken_as_resolved": "26%"}, "mean bond length": {"bar": "missed, with an error in a change of 2.7% among films, against a bar of 2% and 22% for predicting no change", "least_change_taken_as_resolved": "4%"}, "mean coordination number": {"bar": "missed, with an error in a change of 13% (15% among films), against a bar of 10% and 69% for predicting no change", "least_change_taken_as_resolved": "17%"}}}, "density_g_per_cm3": {"mean": 7.514, "standard_error": 0.127, "cells": 6}, "youngs_modulus_gpa": {"mean": 134.906, "standard_error": 9.799, "cells": 6}, "refractive_index": {"mean": 1.94, "standard_error": 0.01, "cells": 4}, "static_dielectric_constant": {"mean": 14.51, "standard_error": 0.538, "cells": 4}, "tauc_gap_ev": {"mean": 5.791, "standard_error": 0.048, "cells": 4}, "mean_coordination": {"mean": 5.662, "standard_error": 0.085, "cells": 6}, "mean_bond_length_angstrom": {"mean": 2.011, "standard_error": 0.007, "cells": 6}, "formation_energy_ev_per_atom": {"mean": -3.517, "standard_error": 0.009, "cells": 6}, "reuss_lower_bound_on_youngs_modulus_gpa": 116.685, "neighbours": {"Al": {"O": {"number": 4.579, "median_distance_angstrom": 1.807}}, "Hf": {"O": {"number": 6.252, "median_distance_angstrom": 2.099}}, "O": {"Al": {"number": 0.447, "median_distance_angstrom": 1.807}, "Hf": {"number": 2.234, "median_distance_angstrom": 2.099}, "Si": {"number": 0.288, "median_distance_angstrom": 1.642}}, "Si": {"O": {"number": 4.148, "median_distance_angstrom": 1.642}}}, "spectrum": {"note": "Near and below the gap it includes the defect states that so fast a quench leaves.", "photon_energy_ev": [4.8, 5.3, 5.8, 6.3, 6.8, 7.3, 7.8, 8.3, 8.8], "epsilon_2": [0.0, 0.0, 0.033, 0.341, 1.238, 2.481, 3.651, 4.159, 4.288]}, "notes_on_the_results": {"remarks": ["HSE06's highest filled and lowest empty levels at Γ, which may be a defect's, lie 5.71, 5.56, 5.42, 5.63 eV apart in the cells. It puts the six levels on each side of the gap 1.13 eV further apart, on average, than r²SCAN does.", "Tauc's line is fitted to the cells' mean r²SCAN spectrum of independent electrons, raised by that much, where α is 30,000 to 200,000 cm⁻¹. α first reaches 10,000 cm⁻¹ at 5.95 eV and 100,000 cm⁻¹ at 6.60 eV.", "The cells' own indices are 1.911, 1.953, 1.952, 1.944, and those cells' mean density is 7.445 g/cm³."]}, "run_times": ["melt and quench on the learned potential PET-MAD-S 1.6 (with VASP's single points, to correct its pressure), 6 runs (96 to 102 atoms): 7,117 to 7,586 s each on 4 vCPUs (AMD EPYC).", "r²SCAN+rVV10 relaxation in VASP, 6 runs (96 to 102 atoms): 262 to 617 s each on 16 vCPUs (AMD EPYC, Intel Xeon).", "r²SCAN response to a field in VASP, 4 runs (96 to 102 atoms): 1,375 to 2,341 s each on 16 vCPUs (AMD EPYC).", "r²SCAN+rVV10 force constants in VASP, 4 runs (96 to 102 atoms): 711 to 1,294 s each on 16 vCPUs (AMD EPYC).", "r²SCAN+rVV10 elastic constants in VASP, 6 runs (96 to 102 atoms): 1,324 to 2,202 s each on 16 vCPUs (AMD EPYC, Intel Xeon).", "HSE06 levels in VASP, 4 runs (96 to 102 atoms): 158 to 282 s each on 16 vCPUs (AMD EPYC).", "r²SCAN optical spectrum in VASP, 4 runs (96 to 102 atoms): 450 to 1,132 s each on 16 vCPUs (AMD EPYC, Intel Xeon)."]}